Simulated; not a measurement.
{"property": "how strain changes a hop's barrier", "host": "rutile SnO2", "formula": "SnO2", "defect": "an interstitial Br", "symbol": "Br_i", "method": "Plane-wave PAW DFT, in a supercell of 120 sites with one k-point away from Γ, Gaussian smearing of 0.01 eV and no symmetry, at 0 K and without vibrations, dispersion or spin–orbit coupling. The starts are the lowest form and the highest saddle of the lowest path for long-range travel that a search with elastic bands had found in r²SCAN, without strain and with an older build. r²SCAN relaxed the atoms to 0.005 eV/Å without strain, and to 0.01 at each strain of the series. The saddle, to twice those forces, came from a minimum-mode search that tested its curvature and order once but not its ends, and was mostly followed by relaxations across that mode and our own Newton steps along it. HSE06 and PBEsol each moved the atoms again, without strain. Each method has its own lattice and elastic constants, and its cutoff's middle is 570 eV in r²SCAN, 510 eV in HSE06 and 510 eV in PBEsol. Each relaxed cell was searched for lower electronic states. A strained one starts from the unstrained structure and magnetic order, so another form may come lower under strain. Dipoles come from the stress less the perfect supercell's, averaged over the defect's own symmetry. Charged formation energies have Kumagai and Oba's correction, with r²SCAN's static permittivity and its slope in the strain. Their dipoles take the band edge's own slope, in place of the program's estimated offset. A barrier is a plain difference of energies.", "known_error": "This kind missed its check against measurements. The main methods missed five measured migration volumes, all small, by 93% of their mean size on average. Only one was in a host with a gap, germanium, where r²SCAN has the right sign but over twice the size. No saddle's anisotropy was checked. A migration volume can depend on the supercell's size, mostly in oxides and Ge. In r²SCAN a larger supercell changed 13 of 77 migration volumes by over 10% and 0.5 Å³, with a median of 19% among those. Ten of them were among the 32 in oxides, and two among the five in Ge.", "definitions": "Strain and stress are positive in tension. The conventional cell's a lies along x and its b in the plane of x and y, and tensors are listed as xx, yy, zz, yz, xz and xy. The elastic dipole is minus the formation energy's slope in the strain, with the atoms' chemical potentials fixed. The relaxation volume is that energy's slope in the pressure, where 1 Å³ is 6.24 meV/GPa. It's the crystal's change of volume at a fixed number of sites. An atom's listed neighbours are only its nearest, and may leave out bonds that are over about a tenth longer. A charged defect's values depend on where its electrons go, and have the Fermi level tied to the valence band's top unless they name the conduction band. Where a strain splits either edge, dipoles and slopes take its mean. The barrier is the saddle's energy over the lowest form's, which needn't lie beside it, and leaves out the defect's formation. The migration dipole is the saddle's less the mean over the lowest form's orientations, and a positive migration volume means that pressure raises the barrier. Under biaxial strain the crystal is a film on the named plane with a free face, and under uniaxial stress a bar along the named direction with free sides, both by linear elasticity. Slopes are for the printed orientation under each equivalent plane or direction. The series takes at each sign the one that lowers the energy most, as if the defect could turn, and does so for the form and the saddle separately, so it gives the easiest copy of this hop, which needn't be enough for long-range travel. The barrier's slopes hold only while a strain splits the lowest form's orientations by less than kT.", "notes": ["In its lowest form the added Br has taken a site of O, and the lattice nearby has made room for the O that it ousted.", "Another saddle on the path lay within 0.15 eV of this one, and could become the highest under strain.", "Another form lay within 0.15 eV of the lowest, and could fall below it under strain.", "This charge needn't be the stable one at a given Fermi level.", "Without strain, one such path runs only along one line, or any equivalent one, and the search found none as low that spreads further.", "The series has no value for the saddle at a biaxial strain of -2%, since the search left this saddle."], "host_crystal": {"space_group": "P4_2/mnm", "a_b_c_Å": {"r²SCAN": [4.76, 4.76, 3.201], "HSE06": [4.755, 4.755, 3.188], "PBEsol": [4.769, 4.769, 3.212]}, "volume_per_atom_Å3": {"r²SCAN": 12.08, "HSE06": 12.01, "PBEsol": 12.18}, "bulk_modulus_GPa": {"r²SCAN": 203, "HSE06": 206, "PBEsol": 187}, "elastic_constants_in_r²SCAN_GPa": {"C11": 255, "C12": 174, "C13": 152, "C33": 437, "C44": 100, "C66": 205}, "band_gap_eV": {"r²SCAN": 1.78, "HSE06": 2.94, "PBEsol": 0.92}, "gap_under_pressure_meV_per_GPa": {"r²SCAN": 53.5, "HSE06": 55.0, "PBEsol": 53.6}}, "lowest_form": {"charge": 1, "net_spin_μB": 0, "structure_in_r²SCAN": {"point_group_within_0.1_Å": "1", "in_words": "One Br has 3 Sn at 2.46 to 2.51 Å and 5 O at 2.72 to 2.88 Å, and lies 0.43 Å from a site of O, which in the perfect crystal has 3 neighbours at a mean 2.06 Å. One O lies between the sites, with 1 O at 1.46 Å and 1 Sn at 2.03 Å. One O has 1 O at 1.46 Å and 2 Sn at 2.04 to 2.10 Å, and lies 0.53 Å from a site of O, which in the perfect crystal has 3 neighbours at a mean 2.06 Å. The host's other largest moves are Sn by 0.59 Å, O by 0.39 Å and Sn by 0.30 Å.", "nearest_atoms_Å": ["Br -1.46 -0.54 1.02", "O 1.07 0.75 -0.08", "O 0.39 -0.21 -0.95", "Sn -0.28 1.61 1.17", "Sn -0.49 1.11 -2.23", "Sn 2.08 -1.40 -0.56", "O 1.14 2.88 1.11", "Sn -2.99 -1.50 -0.71", "Sn -2.97 -1.51 2.78", "O 0.63 0.32 2.68", "O -1.40 -2.85 -0.60", "O -1.41 -2.87 2.67", "O -3.76 -2.28 1.04"]}, "Bader_charges_and_volumes_in_r²SCAN": "Br -0.46 e and 21.1 Å³; O -0.69 e and 10.2 Å³; O -0.72 e and 9.8 Å³; the perfect host's O -1.31 e and 13.2 Å³; the perfect host's Sn +2.63 e and 9.9 Å³", "elastic_dipole_eV": {"r²SCAN": [23.7, 28.1, 32.5, 3.1, 1.6, 11.7], "HSE06": [23.9, 28.9, 32.7, 3.4, 1.3, 10.7], "PBEsol": [20.8, 26.1, 29.7, 3.0, 0.9, 8.8]}, "relaxation_volume_Å3": {"r²SCAN": 21.4, "HSE06": 21.4, "PBEsol": 21.0}, "relaxation_volume_with_the_Fermi_level_at_the_conduction_band_Å3": {"r²SCAN": 30.0, "HSE06": 30.2, "PBEsol": 29.6}}, "saddle": {"charge": 1, "net_spin_μB": 0, "structure_in_r²SCAN": {"point_group_within_0.1_Å": "1", "in_words": "One Br lies between the sites, with 1 O at 1.84 Å and 1 Sn at 2.40 Å. One O has 1 Br at 1.84 Å, 1 Sn at 2.03 Å and 1 Sn at 2.20 Å, and lies 0.62 Å from a site of O, which in the perfect crystal has 3 neighbours at a mean 2.06 Å. The host's other largest moves are Sn by 0.50 Å, O by 0.42 Å and Sn by 0.34 Å.", "nearest_atoms_Å": ["O 0.85 0.23 -0.26", "Br -0.85 -0.23 0.26", "Sn 1.36 -0.92 -1.86", "Sn 1.46 -0.94 1.50", "O -2.50 0.84 1.52", "Sn -1.38 2.05 -0.27"]}, "Bader_charges_and_volumes_in_r²SCAN": "Br +0.31 e and 16.5 Å³; O -1.02 e and 10.8 Å³", "elastic_dipole_eV": {"r²SCAN": [29.3, 24.7, 21.9, -2.7, -1.3, -15.0], "HSE06": [30.0, 24.9, 21.8, -2.5, -1.3, -16.3], "PBEsol": [26.3, 22.2, 19.7, -2.5, -1.2, -13.6]}, "relaxation_volume_Å3": {"r²SCAN": 20.6, "HSE06": 20.6, "PBEsol": 20.2}, "relaxation_volume_with_the_Fermi_level_at_the_conduction_band_Å3": {"r²SCAN": 29.2, "HSE06": 29.4, "PBEsol": 28.8}}, "hop": {"largest_moves_between_its_ends": "Br by (0.2, -0.9, -0.6) Å and Sn by (-0.5, -0.8, 0.0) Å", "barrier_eV": {"r²SCAN": 0.42, "HSE06": 0.51, "PBEsol": 0.15}, "migration_dipole_eV": {"r²SCAN": [3.3, -1.3, -10.6, -2.7, -1.3, -15.0], "HSE06": [3.6, -1.5, -11.0, -2.5, -1.3, -16.3], "PBEsol": [2.9, -1.3, -10.0, -2.5, -1.2, -13.6]}, "migration_volume_Å3": {"r²SCAN": -0.8, "HSE06": -0.8, "PBEsol": -0.8}, "slopes_of_the_barrier": {"meV_per_%_of_biaxial_strain": {"(0 0 1)": {"r²SCAN": -94, "HSE06": -96, "PBEsol": -87}}, "meV_per_%_of_strain_under_uniaxial_stress": {"[1 0 0]": {"r²SCAN": -56, "HSE06": -61, "PBEsol": -50}, "[0 1 0]": {"r²SCAN": 18, "HSE06": 21, "PBEsol": 17}}}, "classical_rates_with_an_assumed_prefactor_of_1e13_per_s": {"at_400_°C": "A method's barrier is under 3 kT, so such a rate doesn't apply."}}, "agreement_of_the_methods": "Each of the defect's volumes and slopes has 3 methods. Of the 8 that aren't close to zero, they agree on every sign, and their range is a median 5% of the largest size.", "series_in_r²SCAN": {"hydrostatic_pressure": {"volume_change_%": [-1.5, 0.0, 1.5], "pressure_GPa": [3.18, 0.0, -2.92], "lowest_form": {"mean_distance_from_Br_to_its_3_nearest_Sn_Å": [2.479, 2.49, 2.502]}, "saddle": {"mean_distance_from_Br_to_its_1_nearest_O_Å": [1.839, 1.838, 1.836]}, "barrier_eV": [0.4, 0.416, 0.431]}, "biaxial_strain_on_(0 0 1)": {"strain_%": [-2.0, -1.0, 0.0, 1.0, 2.0], "stress_GPa": [-6.9, -3.34, 0.0, 3.11, 6.0], "volume_change_per_unit_strain": 1.31, "lowest_form": {"mean_distance_from_Br_to_its_3_nearest_Sn_Å": [2.471, 2.48, 2.49, 2.501, 2.512]}, "saddle": {"mean_distance_from_Br_to_its_1_nearest_O_Å": [null, 1.841, 1.838, 1.835, 1.835]}, "barrier_eV": [null, 0.502, 0.416, 0.317, 0.211]}, "uniaxial_stress_along_[1 0 0]_unless_another_is_named": {"strain_%": [-1.0, 0.0, 1.0], "stress_GPa": [-1.27, 0.0, 1.29], "volume_change_per_unit_strain": 0.26, "lowest_form": {"direction": ["[1 0 0]", null, "[0 1 0]"], "mean_distance_from_Br_to_its_3_nearest_Sn_Å": [2.492, 2.49, 2.496]}, "saddle": {"direction": ["[0 1 0]", null, "[1 0 0]"], "mean_distance_from_Br_to_its_1_nearest_O_Å": [1.838, 1.838, 1.837]}, "barrier_eV": [0.436, 0.416, 0.399]}}, "run_times": ["r²SCAN relaxation and search for lower states of the perfect supercell, in the DFT code (120 atoms): 69 s on 8 vCPUs (AMD EPYC).", "r²SCAN relaxation and search for lower states, in the DFT code (121 atoms): 266 s on 8 vCPUs (Intel Xeon).", "r²SCAN relaxations and searches for lower states under strain of the perfect supercell, in the DFT code, 4 runs (120 atoms): 148 to 257 s each on 8 vCPUs (AMD EPYC, Intel Xeon).", "r²SCAN relaxations and searches for lower states under strain, in the DFT code (121 atoms): 1,080 s on 8 vCPUs (AMD EPYC 9755).", "r²SCAN saddle search and search for lower states, in the DFT code (121 atoms): 1,044 s on 8 vCPUs (Intel Xeon).", "r²SCAN saddle searches and searches for lower states under strain, in the DFT code (121 atoms): 2,240 s on 8 vCPUs (Intel Xeon).", "HSE06 relaxation and search for lower states of the perfect supercell, in the DFT code (120 atoms): 27 s on one H200.", "HSE06 relaxation and search for lower states, in the DFT code (121 atoms): 25 s on one H100.", "HSE06 saddle search and search for lower states, in the DFT code (121 atoms): 28 s on one H100.", "PBEsol relaxation and search for lower states of the perfect supercell, in the DFT code (120 atoms): 44 s on 8 vCPUs (AMD EPYC).", "PBEsol relaxation and search for lower states, in the DFT code (121 atoms): 146 s on 8 vCPUs (Intel Xeon).", "PBEsol saddle search and search for lower states, in the DFT code (121 atoms): 170 s on 8 vCPUs (AMD EPYC 9755)."]}